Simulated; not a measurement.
{"formula": "FeP2O7", "space_group": "Cc", "property": "electric field gradients and quadrupole couplings", "method": {"name": "r²SCAN+U (U = 2.5 eV on Fe)", "program": "dft", "known_error": "In our tests on 74 crystals, none a known magnet or with a U, 83 quadrupole couplings lay typically 10% from the measured ones, but small ones can be far off, and in four salts with nearly degenerate d orbitals Fe's Mössbauer splittings were mostly 1.6 to 3 times too large."}, "notes": ["The gradients are for atoms at rest. Vzz is the tensor's principal value of largest size. A coupling is the size of eQVzz/h, for the isotope's tabulated quadrupole moment Q (Stone, IAEA, INDC(NDS)-0833, 2021). A site's number counts its element's sites in the structure's order.", "The gradients are those of the magnetic state, whose order, uneven filling of the orbitals or slight distortion can give a site a gradient or an asymmetry that the structure's symmetry forbids. Where it makes a site's atoms differ, the largest is given. An NQR line leaves out the hyperfine field of that order, which would split it.", "The remaining notes are on the crystal's structure and ground state.", "In our tests on oxides, the gap in r²SCAN with a U missed measured ones by 0.5 eV on average, and was about as often too wide as too narrow.", "r²SCAN+U can choose the wrong magnetic order, or give one to a crystal that really has none."], "caution": "Some of these results are doubtful; see the notes after them.", "values": {"sites": {"Fe": {"Vzz_1e21_V_per_m2": 4.46, "asymmetry": 0.64}, "P1": {"Vzz_1e21_V_per_m2": 4.88, "asymmetry": 0.59}, "P2": {"Vzz_1e21_V_per_m2": 5.0, "asymmetry": 0.12}, "O1": {"Vzz_1e21_V_per_m2": 10.2, "asymmetry": 0.19, "Vzz_axis": "towards a neighbouring P", "isotope": "17O", "quadrupole_coupling_size_MHz": 6.3, "highest_NQR_line_MHz": 1.88}, "O2": {"Vzz_1e21_V_per_m2": 7.95, "asymmetry": 0.85, "Vzz_axis": "at 19° to its shortest bond (to P)", "isotope": "17O", "quadrupole_coupling_size_MHz": 4.92, "highest_NQR_line_MHz": 1.33}, "O3": {"Vzz_1e21_V_per_m2": 9.68, "asymmetry": 0.26, "Vzz_axis": "towards a neighbouring P", "isotope": "17O", "quadrupole_coupling_size_MHz": 5.99, "highest_NQR_line_MHz": 1.77}, "O4": {"Vzz_1e21_V_per_m2": -15.9, "asymmetry": 1.0, "isotope": "17O", "quadrupole_coupling_size_MHz": 9.85, "highest_NQR_line_MHz": 2.61}, "O5": {"Vzz_1e21_V_per_m2": 8.73, "asymmetry": 0.63, "Vzz_axis": "at 17° to its shortest bond (to P)", "isotope": "17O", "quadrupole_coupling_size_MHz": 5.4, "highest_NQR_line_MHz": 1.52}, "O6": {"Vzz_1e21_V_per_m2": 10.6, "asymmetry": 0.26, "Vzz_axis": "towards a neighbouring P", "isotope": "17O", "quadrupole_coupling_size_MHz": 6.58, "highest_NQR_line_MHz": 1.95}, "O7": {"Vzz_1e21_V_per_m2": 14.1, "asymmetry": 0.37, "Vzz_axis": "at 20° to its shortest bond (to P)", "isotope": "17O", "quadrupole_coupling_size_MHz": 8.73, "highest_NQR_line_MHz": 2.55}}}, "structure": {"cell": {"a": 6.949, "b": 8.19, "c": 9.553, "beta": 108.17}, "sites": [["Fe", "4a", 0, 0.1805, 0], ["P", "4a", 0.1351, 0.4717, 0.2422], ["P", "4a", 0.2423, -0.0022, 0.3084], ["O", "4a", 0.0761, 0.0382, 0.167], ["O", "4a", 0.168, 0.3527, 0.1307], ["O", "4a", 0.1788, 0.1417, 0.8898], ["O", "4a", 0.1147, 0.3618, 0.6637], ["O", "4a", 0.2935, 0.4761, 0.3909], ["O", "4a", 0.318, 0.1442, 0.4058], ["O", "4a", 0.4254, 0.0801, 0.7634]], "relaxed_in": "r²SCAN+U (U = 2.5 eV on Fe)", "starting_structure": "a calculated one from the Alexandria database"}, "ground_state": {"method": "r²SCAN+U", "program": "dft", "energy_above_hull_meV_per_atom": 139, "magnetic_order": "antiferromagnetic"}, "notes_on_the_results": {"notes": ["By Löwdin's projections, O4's p orbital along the axis of Vzz holds 1.85 electrons, and the two across it 1.43 each on average; O6's p orbital along the axis of Vzz holds 1.58 electrons, and the two across it 1.80 each on average; O7's p orbital along the axis of Vzz holds 1.48 electrons, and the two across it 1.81 each on average. These counts move charge from anions to cations, so they compare only between sites with like neighbours, and to about 0.03 electron. In our tests such counts followed large changes of a gradient, but not always those of about 10%.", "Where the asymmetry is near 1, Vzz's sign and axis say little.", "The remaining notes are on the crystal's structure and ground state.", "The crystal's relaxation moved far from the starting structure.", "Another structure of this formula, one from the Materials Project in space group P2_1/c, lies 41 meV per atom below the crystal."]}, "run_times": {"this_property": ["r²SCAN+U single point with electric field gradients (40 atoms, 72 k-points, spin-polarised): 2.2 min on 16 vCPUs (Intel Xeon).", "r²SCAN+U single point (40 atoms, 72 k-points, spin-polarised): 4.0 min on 16 vCPUs (Intel Xeon).", "Together these used 98 vCPU-minutes."]}}